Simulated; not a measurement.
{"formula": "Na3Li2NpO6", "space_group": "C2/m", "property": "orbital make-up of the electronic states", "method": {"name": "r²SCAN, with Löwdin's projections of the states", "program": "our DFT code", "known_error": "In our tests on 61 crystals, our DFT code and VASP agreed within 0.05 eV on a centre and 1 point on a share nine times in ten, but another choice of orbitals often changes a share by 10 to 60% of itself, and typically moves a centre by 0.1 eV, or by 0.3 for an early metal's d and 0.7 for a metal's p."}, "notes": ["Our DFT code projects the states on free atoms' orbitals, made orthogonal by Löwdin's method, and our own script averages over energy, so counts and shares are approximate.", "A shell's centre is the mean energy of the middle 80% of its filled states, over all its element's atoms, and its marks are the means around their 10% and 90% points. Its count includes its share of the bonds, so a formally empty shell has one too.", "What a shell has below the lowest energy that is counted, as in the 2s bands of N, O and F, is left out, so its count can be short.", "Energies are from the valence-band top, and states are counted down to −12 eV. A shell may have gaps between its marks, so its centre is a mean and needn't be a level. Weight in a distant band can pull a mark far out, and the centre too.", "In reality the 5f states of Np are much changed by spin–orbit coupling and by correlation, which are left out, so their figures are only a rough guide.", "The shares of the highest filled and the lowest empty state are means over any states that are degenerate with them. Those within 0.3 eV can differ, since a flatter band nearby can outweigh that state.", "The rest of the states lies in shells that aren't named, such as most elements' outer s, or in no orbital, as between the atoms. Most metals' empty p shells aren't projected on, so their neighbours' counts and shares take in part of that weight.", "The d shell of Np is wide enough to take in part of the neighbours' states, so its weight in the filled states can be too high.", "The remaining notes are on the crystal's structure and ground state.", "Where empty 5f levels set the gap, that in r²SCAN can be far narrower than a hybrid functional's, and we haven't tested it against measurement.", "With spin–orbit coupling a gap in r²SCAN is usually too narrow, so it needn't be nearer the real one than the gap without."], "values": {"filled_shells": {"Np 6d": {"electrons_per_atom": 1.8, "centre_eV": -3.22, "lower_mark_eV": -3.6, "upper_mark_eV": -2.4}, "Np 5f": {"electrons_per_atom": 3.5, "centre_eV": -1.87, "lower_mark_eV": -2.7, "upper_mark_eV": -0.4}, "O 2p": {"electrons_per_atom": 4.8, "centre_eV": -1.8, "lower_mark_eV": -3.3, "upper_mark_eV": -0.3}}, "shares_within_0.3_eV_of_the_valence_band_top_percent": {"O 2p": 83, "Np 5f": 9, "the rest": 8}, "shares_within_0.3_eV_of_the_conduction_band_bottom_percent": {"Np 5f": 99}, "shares_of_the_highest_filled_state_percent": {"O 2p": 80, "Np 5f": 11, "the rest": 8}, "shares_of_the_lowest_empty_state_percent": {"Np 5f": 100}}, "structure": {"cell": {"a": 5.406, "b": 9.414, "c": 5.632, "beta": 108.13}, "sites": [["Na", "2a", 0, 0, 0], ["Na", "4g", 0, 0.3195, 0], ["Li", "4h", 0, 0.1681, 0.5], ["Np", "2d", 0, 0.5, 0.5], ["O", "4i", 0.2663, 0, 0.7142], ["O", "8j", 0.2263, 0.3458, 0.7125]], "relaxed_in": "r²SCAN", "starting_structure": "a calculated one from the Alexandria database"}, "ground_state": {"method": "r²SCAN", "program": "our DFT code", "energy_above_hull_meV_per_atom": 8, "magnetic_order": "none"}, "run_times": {"this_property": ["Our DFT code, r²SCAN single point with density of states (12 atoms, 180 k-points, 1,584-point k-mesh for the density of states): 11 s on 16 vCPUs (AMD EPYC)."]}}